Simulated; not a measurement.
{"formula": "Fe(CO3)(O2)", "space_group": "P1", "property": "lattice thermal conductivity", "of": {"temperature_K": 300}, "method": {"name": "harmonic phonons by finite displacements in r²SCAN+U+rVV10", "program": "Our DFT code for the forces and phonopy 4.13 for the interpolation, with our own scripts for the force constants and sums", "known_error": "In our tests of r²SCAN, 11 of 136 crystals with a measured structure had an imaginary mode, and in 7 crystals whose lowest mode was at 20i to 73i cm⁻¹, VASP's lay within 9 cm⁻¹ of it."}, "notes": ["Wavevectors q are in the reciprocal axes of the conventional cell.", "The remaining notes are on the crystal's structure and ground state.", "In our tests on oxides, the gap in r²SCAN with a U missed measured ones by 0.5 eV on average, and was about as often too wide as too narrow.", "r²SCAN+U+rVV10 can choose the wrong magnetic order, or give one to a crystal that really has none."], "caution": "The crystal's structure or ground state is in some doubt; see the notes after the results.", "structure": {"cell": {"a": 3.808, "b": 4.425, "c": 4.564, "alpha": 82.5, "beta": 78.27, "gamma": 88.47}, "sites": [["Fe", "1a", 0, 0, 0], ["C", "1a", 0.4916, 0.4894, 0.0027], ["O", "1a", 0.0568, -0.0061, 0.5478], ["O", "1a", 0.2974, 0.3828, 0.8462], ["O", "1a", 0.4948, 0.7866, 1.0041], ["O", "1a", 0.681, 0.3273, 0.1605], ["O", "1a", 0.8998, 0.7897, 0.4408]], "relaxed_in": "r²SCAN+U+rVV10 (U = 2.5 eV on Fe)", "starting_structure": "a calculated one from the Alexandria database"}, "values": {"conductivity_W_per_m_K": null}, "ground_state": {"method": "r²SCAN+U+rVV10", "program": "our DFT code", "energy_above_hull_meV_per_atom": 165, "magnetic_order": "antiferromagnetic"}, "notes_on_the_results": {"notes": ["No conductivity was calculated, since the Boltzmann equation needs every phonon to be real.", "There are imaginary modes at 1 of the 8 wavevectors that were calculated. The lowest calculated mode is 38i cm⁻¹ at q = (1/2, 0, 1/2). It has 87% of its kinetic energy on O. O moves furthest. So the crystal would distort at 0 K, unless zero-point motion prevents it. Heat can make such a structure stable, which harmonic phonons can't show. The interpolation between the waves goes down to 57i cm⁻¹, which may be its own error.", "The remaining notes are on the crystal's structure and ground state.", "The crystal's relaxation moved far from the starting structure.", "The crystal's strongest bonds, judged by their lengths, formed layers before its relaxation, and now form a three-dimensional network."]}, "run_times": {"this_property": ["Our DFT code, r²SCAN+U+rVV10 single point, 190 runs (spin-polarised): from 14 s (14 atoms, 192 k-points) to 52 s (28 atoms, 96 k-points) on 16 vCPUs, summing to 99 min.", "Our DFT code, PBEsol+U single point (14 atoms, 60 k-points, spin-polarised): 17 s on 4 vCPUs (AMD EPYC).", "Our DFT code, PBEsol+U single point, 2 runs (14 atoms, spin-polarised): 14 s (270 k-points) and 19 s (360 k-points) on 16 vCPUs (AMD EPYC).", "Our DFT code, PBEsol+U relaxation (14 atoms, 140 k-points, spin-polarised, 8 steps): 23 s on 16 vCPUs (AMD EPYC).", "Our DFT code, PBEsol+U single point with band energies, 2 runs (14 atoms, 270 k-points, spin-polarised): 18 s (bands at 46 k-points) and 31 s (bands at 395 k-points) on 16 vCPUs (AMD EPYC).", "Our DFT code, PBEsol+U DFPT permittivity and Born charges with their ground state (14 atoms, 144 k-points, further k-points of its own for the field's response, spin-polarised): 43 s on 16 vCPUs (AMD EPYC).", "phonopy, phonon spectrum and thermal properties from given force constants (7 atoms): 4 s on 4 vCPUs (AMD EPYC).", "phonopy, phonon density of states from given force constants (7 atoms): 3 s on 4 vCPUs (AMD EPYC).", "Together these used 27 vCPU-hours."]}}